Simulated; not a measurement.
{"formula": "CsMnF4·2H2O", "space_group": "C2/c", "property": "electronic permittivity and Born charges", "method": {"name": "HSE06 perturbation theory, with the ions held, on the structure from r²SCAN+U (U = 1.7 eV on Mn), in its magnetic order", "program": "dft", "known_error": "In our tests of HSE06 on 15 magnetic insulators, beside four in which it gave no value or didn't finish, the electronic permittivity was typically 6% from the measured one, and no crystal's mean error was much over 10%, except in two compounds of Eu, whose values were 20 and 51% too high, but no tested crystal was molecular or hydrogen-bonded."}, "notes": ["The indices and the reflectance, at normal incidence, hold well below the gap and above the vibrations, and the polarisability is by Clausius and Mossotti's relation. A single permittivity is a mean over directions, and the single index and the reflectance follow from the mean electronic permittivity. The principal indices are listed lowest first, and the birefringence is their spread.", "Tensors have x along a and y in the plane of a and b, and a Born tensor is that of the atom at its site's listed position, with a row for each direction of the field. An element's sites are numbered in the structure's order.", "The structure's stability wasn't tested in HSE06.", "The remaining notes are on the crystal's structure and ground state.", "A measured crystal that otherwise matches it is reported with a distortion to a lower symmetry, which the calculated one lacks.", "In our tests on five chlorides and bromides, the gap in r²SCAN with a U was up to 1.5 eV too narrow. We have tested no fluoride, whose gap may be several eV too narrow.", "r²SCAN+U can choose the wrong magnetic order, or give one to a crystal that really has none."], "caution": "The crystal's structure or ground state is in some doubt; see the notes after the results.", "structure": {"cell": {"a": 11.971, "b": 6.576, "c": 9.31, "beta": 122.56}, "sites": [["Cs", "4e", 0, 0.2205, 0.25], ["Mn", "4c", 0.25, 0.25, 0], ["O", "8f", 0.1269, 0.3563, 0.7311], ["H", "8f", 0.0465, 0.2831, 0.6474], ["H", "8f", 0.1698, 0.405, 0.6728], ["F", "8f", 0.0968, 0.1675, 0.9885], ["F", "8f", 0.2326, 0.4899, 0.5644]], "relaxed_in": "r²SCAN+U (U = 1.7 eV on Mn)", "starting_structure": "a measured one from the Crystallography Open Database"}, "values": {"electronic_permittivity": 2.16, "refractive_index": 1.47, "principal_refractive_indices": [1.441, 1.471, 1.493], "birefringence": 0.052, "reflectance_below_the_gap": 0.036, "electronic_polarisability_Å3_per_formula_unit": 10.3, "electronic_permittivity_tensor": [[2.23, 0, 0.02], [0, 2.16, 0], [0.02, 0, 2.08]], "born_charges_e": [{"site": "Cs", "mean": 1.31, "tensor": [[1.3, 0, 0.06], [0, 1.42, 0], [0.07, 0, 1.22]]}, {"site": "Mn", "mean": 3.01, "tensor": [[3.18, -0.09, 0.08], [-0.07, 3.15, 0.03], [0.18, 0.24, 2.7]]}, {"site": "O", "mean": -1.1, "tensor": [[-1.13, -0.15, -0.09], [-0.16, -0.96, 0.19], [-0.01, 0.12, -1.21]]}, {"site": "H1", "mean": 0.58, "tensor": [[0.73, 0.27, 0.39], [0.17, 0.47, 0.19], [0.32, 0.24, 0.56]]}, {"site": "H2", "mean": 0.62, "tensor": [[0.88, 0.24, -0.32], [0.35, 0.5, -0.21], [-0.37, -0.18, 0.47]]}, {"site": "F1", "mean": -1.12, "tensor": [[-1.72, -0.14, -0.19], [-0.13, -0.76, 0.06], [-0.23, 0.03, -0.88]]}, {"site": "F2", "mean": -1.14, "tensor": [[-0.99, -0.41, 0.15], [-0.39, -1.53, 0.31], [0.15, 0.35, -0.9]]}]}, "ground_state": {"method": "r²SCAN+U", "program": "dft", "energy_above_hull_meV_per_atom": 0, "magnetic_order": "ferromagnetic", "kind_of_order_is_decided_in_this_method": false}, "notes_on_the_results": {"notes": ["The remaining notes are on the crystal's structure and ground state.", "The crystal's relaxation began in space group C2 with 24 atoms in the primitive cell, and ended within 0.03 Å of the higher symmetry of space group C2/c.", "The magnetic order is undecided, since the lowest states are too close to rank with confidence.", "The gap depends on the order: in r²SCAN+U and on the same k-points, another state, with opposed spins and no net moment, has a gap that is 0.08 eV wider."]}, "run_times": {"this_property": ["HSE06 single point (24 atoms, 18 k-points, spin-polarised): 2.5 min on 16 vCPUs (AMD EPYC).", "HSE06 DFPT permittivity and Born charges with their ground state (24 atoms, 18 k-points, further k-points of its own for the field's response, spin-polarised): 2.9 min on 32 vCPUs (AMD EPYC).", "Together these used 2.2 vCPU-hours."]}}